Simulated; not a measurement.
{"formula": "C12H10Br2FeN2O6", "space_group": "P2_1/c", "property": "orbital make-up of the electronic states", "method": {"name": "r²SCAN+rVV10, with Löwdin's projections of the states", "program": "our DFT code", "known_error": "In our tests on 61 crystals, our DFT code and VASP agreed within 0.05 eV on a centre and 1 point on a share nine times in ten, but another choice of orbitals often changes a share by 10 to 60% of itself, and typically moves a centre by 0.1 eV, or by 0.3 for an early metal's d and 0.7 for a metal's p."}, "notes": ["Our DFT code projects the states on free atoms' orbitals, made orthogonal by Löwdin's method, and our own script averages over energy, so counts and shares are approximate.", "The remaining notes are on the crystal's structure and ground state.", "Without a U, the gap in r²SCAN+rVV10 of a compound with moments on an open d shell can be several times too narrow.", "r²SCAN+rVV10 can choose the wrong magnetic order, or give one to a crystal that really has none."], "caution": "The crystal's structure or ground state is in some doubt; see the notes after the results.", "structure": {"cell": {"a": 10.179, "b": 9.935, "c": 6.927, "beta": 96.14}, "sites": [["N", "4e", 0.1485, 0.1502, 0.9843], ["H", "4e", 0.0139, 0.2068, 0.3736], ["H", "4e", 0.1611, 0.7296, 0.4607], ["H", "4e", 0.1687, 0.6243, 0.2877], ["H", "4e", 0.2994, 0.0204, 0.0851], ["H", "4e", 0.3947, 0.057, 0.6017], ["Fe", "2a", 0, 0, 0], ["C", "4e", 0.1138, 0.2227, 0.4398], ["C", "4e", 0.1533, 0.5262, 0.9328], ["C", "4e", 0.1989, 0.1146, 0.4796], ["C", "4e", 0.2735, 0.125, 0.0575], ["C", "4e", 0.3268, 0.1393, 0.5655], ["C", "4e", 0.3642, 0.2278, 0.0976], ["O", "4e", 0.0696, 0.5459, 0.7881], ["O", "4e", 0.1407, 0.6355, 0.4178], ["O", "4e", 0.2016, 0.6186, 0.0438], ["Br", "4e", 0.4623, 0.6838, 0.2976]], "relaxed_in": "r²SCAN+rVV10", "starting_structure": "a measured one from the Crystallography Open Database"}, "values": {"filled_shells": null, "shares_of_the_band_edges_percent": null}, "ground_state": {"method": "r²SCAN+rVV10", "program": "our DFT code", "energy_above_hull_meV_per_atom": 238, "magnetic_order": "ferromagnetic", "kind_of_order_is_decided_in_this_method": false}, "notes_on_the_results": {"notes": ["A run for this analysis departs from the ground state's: the energy differs by over 25 meV per atom and a moment differs by 2.00 μB. So one of the two isn't converged, or they are in different states. For that reason its figures, which follow, don't count as the crystal's values. Filled states per atom, of the shells that this analysis covers, with their centre, and in brackets their mean energies around the 10% and the 90% mark: N 2p, 3.2 electrons at −6.05 eV (−9.49 to −3.61); H 1s, 0.5 electrons at −8.08 eV (−10.18 to −5.29); Fe 3d, 6.4 electrons at −1.36 eV (−4.88 to −0.04); C 2p, 2.3 electrons at −6.72 eV (−9.86 to −3.11); O 2p, 4.8 electrons at −5.41 eV (−9.45 to −2.87); Br 4p, 4.9 electrons at −4.20 eV (−7.25 to −2.58). Energies are from the valence-band top, and states are counted down to −12 eV. A shell may have gaps between its marks, and a little weight in a distant band can pull either one far out.", "A run for this analysis departs from the ground state's: the energy differs by over 25 meV per atom and a moment differs by 2.00 μB. So one of the two isn't converged, or they are in different states. For that reason its figures, which follow, don't count as the crystal's values. States within 0.3 eV of the valence-band top: 89% Fe 3d, 6% C 2p and 4% O 2p. The highest filled state itself is 90% Fe 3d, 6% O 2p and 4% C 2p. States within 0.3 eV of the conduction-band bottom: 63% Fe 3d, 11% C 2p, 11% N 2p, 5% O 2p, 1% H 1s, 1% Br 4p and 7% in other orbitals. The lowest empty state itself is 67% Fe 3d, 10% N 2p, 8% C 2p, 6% O 2p, 1% H 1s, 1% Br 4p and 7% in other orbitals. The analysis covers only N 2p, H 1s, Fe 3d, C 2p, O 2p and Br 4p, so any other shell, such as the s of Fe, counts among the other orbitals, however large its part. The other spin's edge lies 1.34 eV below the top and 0.08 eV above the bottom. The top and the bottom have the same spin.", "The remaining notes are on the crystal's structure and ground state.", "Its volume ends 5% smaller than in the measured structure from which it began. The calculation leaves out thermal and zero-point expansion.", "The magnetic order is undecided, since the lowest states are too close to rank with confidence."]}, "run_times": {"this_property": ["Our DFT code, r²SCAN+rVV10 single point with density of states, 2 runs (66 atoms, 288-point k-mesh for the density of states, spin-polarised): 9.6 min (45 k-points) and 13 min (120 k-points) on 16 vCPUs (AMD EPYC)."]}}